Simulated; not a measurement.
{"step": "Ir(CH2CHCH2)3* + H* → Ir(CH2CHCH2)2* + CH3CHCH2*", "face": "IrAl(110)", "about": "Part of a network of reactions for the thermal atomic layer deposition of IrAl on itself. The slab was cut from the crystal at rev-vdW-DF2's lattice (a = 3.006 Å), and is 6.5 Å thick, with its lowest 50% of atoms held and Al and Ir outermost. In rev-vdW-DF2 it had the lowest surface energy, by only 1 to 3%, of 8 endings of 5 low-index faces that aren't polar, each in its smallest cell, at chemical potentials midway between those of the film's equilibria with its two neighbouring solids. In rev-vdW-DF2's tests of this slab with Cl, CO and an adatom, a finer k-mesh than the energies' moved an energy of adsorption by up to 0.04 eV (2.2%), a wider cell (where the site was the same) by 0.02 eV (1.0%), and more held layers by 0.08 eV (4.1%), where the percentages are of those energies' mean size.", "method": "Plane-wave PAW DFT in our DFT code. rev-vdW-DF2 made the structures and vibrations, from starts that learned potentials proposed, and r²SCAN+rVV10, optB88-vdW and RPBE are single points on those structures. optB88-vdW is close kin to rev-vdW-DF2, so their agreement shows little, and RPBE has no dispersion, so it binds large fragments too weakly. A star marks what is adsorbed. Each fragment is alone in its cell on a clean face, where a film that grows is crowded and rough. Energies are electronic, with no zero-point energy unless they say so. The slab is Al56Ir56, with its lowest 56 atoms held, in a cell of 1.79 nm² by 27.5 Å, with a dipole correction. Its k-mesh is 2×2 shifted for structures and 2×2 shifted for energies, which are extrapolated from a Gaussian smearing of 0.2 eV. Each energy had a search for lower electronic states. rev-vdW-DF2's also tested for a magnet, and the other methods have spin only where it found one. Wavenumbers are with the slab held still, so by the reduced mass the stretch of a bond to one of its atoms is too low, by up to about half where that atom is much the lighter. Reactants and products are each at their lowest found, and apart, from runs that aren't among those timed here. For a metal complex that any cycle doses, a whole silane, H2, O2, O3 and N2O, that is only among the forms in which it lands from the gas. Atoms count as bonded within 1.22 times the sum of their covalent radii plus 0.1 Å, and hollows of different stacking aren't told apart.", "search": "The learned potential PET-MAD began 64 scans, and refined the lowest. Another learned potential climbed from 32 copies of the lowest tops. DFT tried 4 of the lowest paths, and a lower one may exist. Moves between sites and conformers are taken to be faster than the step. One calculator jumped between all these structures, which is the likely cause of any warning on its trajectory's energy.", "known_errors": ["Against 15 barriers of small molecules on Ru, Rh, Ir and NiAl, derived from measurements (three are those of functionals that match molecular beams, one of them RPBE), the mean absolute error was 0.41 eV (46% of the mean size) in rev-vdW-DF2, 0.50 (55%) in r²SCAN+rVV10, 0.35 (39%) in optB88-vdW and 0.16 (18%) in RPBE. On average rev-vdW-DF2 put the 7 from the gas 0.56 eV (77%) too low, the 5 splittings on the surface 0.29 eV (31%) too low and the 3 recombinations 0.28 eV (22%) too high. In rev-vdW-DF2, 29 differences between them of over 0.2 eV (0.87 on average) were 58% off, and 86% had the right sign. So rev-vdW-DF2 missed our pass mark (0.2 eV and 25%, with differences under 50% off and 85% right in sign). RPBE met it. Trends between faces are barely tested. No measured case had a halogen, a precursor or a large ligand, or was on Mo or a silicide.", "In all 26 whole reactions that were checked against tabulated enthalpies (of metal halides, carbonyls and RuO₄), all four methods put the way from the gaseous precursor to the film too far uphill, by a mean 1.6 to 1.9 eV a molecule (47% to 57% of the mean size). Their spread doesn't show this error, and how it's shared among the steps is unknown.", "A random 162 steps were searched again on PET-MAD alone, about three times as hard and from another seed. In rev-vdW-DF2 its top was over 0.1 eV lower (about 14% of a typical barrier) in 24, and that much higher in 11. Only 10 of the lower ones were converged saddles that lead to the products, and those were at most 0.5 eV lower.", "As a test of the program alone, VASP made r²SCAN+rVV10 single points on the same structures for 1099 steps of smaller fragments without spin. Its barriers differed from our DFT code's by a mean 0.004 eV (0.6% of their mean size), and by at most 0.03."], "outcome": "On the lowest proposed path DFT couldn't converge this step's saddle, so the barrier is only an estimate, which may be too high or too low. The top is no stationary point: DFT relaxed it with its reacting coordinates held where PET-MAD's path was highest, and with springs on any other bond within the adsorbate that was about to part. Its distances from the slab were held too, as a first relaxation slid away from that point or was otherwise unsound. ", "reaction_energy_eV": {"rev-vdW-DF2": -2.51, "r²SCAN+rVV10": -2.79, "optB88-vdW": -2.37, "RPBE": -1.83, "range": "0.96 eV, 40% of their mean size (0.42 eV without RPBE)", "signs": "agree"}, "in_rev-vdW-DF2": {"apart": {"Ir(CH2CHCH2)3*": "C to 1 Ir", "H*": "H to 1 Ir", "Ir(CH2CHCH2)2*": "Ir to 2 Al and 2 Ir; C to 1 Ir (×3)", "CH3CHCH2*": "C to 1 Ir (×2)"}, "at_the_top": {"bonds_to_the_slab_Å": {"C2–Ir(s)": [2.19], "C5–Ir(s)": [2.27], "C7–Ir(s)": [2.12], "H26–Ir(s)": [1.79, 1.84]}, "own_bonds_Å": {"C2–C5": 1.44, "C5–C7": 1.5, "Ir1–H8": 1.93, "C7–H8": 1.17, "Ir1–C10": 2.12, "Ir1–C13": 2.11, "C10–C13": 1.44, "Ir1–C15": 2.2, "C13–C15": 1.42, "Ir1–C18": 2.14, "Ir1–C21": 2.14, "C18–C21": 1.41, "Ir1–C23": 2.11, "C21–C23": 1.44}, "bader_charge_e": -0.18, "bader_charges_e": {"Ir1": 0.49, "C2": -0.14, "C5": -0.14, "C7": -0.15, "C10": -0.07, "C13": -0.09, "C15": -0.09, "C18": -0.17, "C21": -0.06, "C23": -0.08}, "work_function_eV": {"clean": 5.18, "with_it": 3.74}, "d_band_centre_of_the_bonded_atoms_when_clean_eV": -1.7, "largest_move_of_a_slab_atom_Å": 0.19, "wavenumbers_cm-1": "17i 13i 33 36 50 83 101 115 116 154 175 204 218 335 359 362 376 389 412 430 448 458 524 574 583 681 714 753 778 784 799 863 884 891 894 907 923 938 948 955 964 979 984 998 1001 1007 1031 1133 1162 1174 1176 1199 1201 1211 1298 1327 1348 1377 1430 1438 1446 1447 1464 2229 2853 2960 2973 2994 3003 3013 3025 3060 3062 3067 3084 3087 3098 3110", "structure_Å": "Ir1 0.00 0.00 3.97; C2 2.90 2.49 2.02; H3 3.00 1.42 2.25; H4 3.68 3.09 2.48; C5 1.57 3.03 1.97; H6 1.42 4.03 2.41; C7 0.38 2.13 1.89; H8 0.59 1.21 2.59; H9 -0.53 2.61 2.27; C10 -0.46 0.98 5.80; H11 0.33 1.59 6.23; H12 -0.91 0.26 6.49; C13 -1.24 1.54 4.73; H14 -1.00 2.53 4.34; C15 -2.10 0.67 4.01; H16 -2.65 -0.13 4.51; H17 -2.52 1.00 3.05; C18 1.52 -1.30 3.20; H19 2.50 -0.92 2.94; H20 0.99 -1.81 2.37; C21 1.22 -1.67 4.53; H22 1.93 -1.51 5.34; C23 -0.18 -1.93 4.81; H24 -0.76 -2.54 4.12; H25 -0.48 -2.01 5.86; H26 -1.15 0.67 0.87; Ir(s) 2.57 3.04 -0.07; Ir(s) 0.25 1.31 -0.06; Ir(s) -2.27 -0.38 -0.15"}}, "notes": ["Ir(CH2CHCH2)3* is taken as it lands from the gas, with no full bond from its Ir to the slab. A form with one may be much lower, and may be the one in which it lands on another face.", "Whatever has over nine atoms other than H is in a wider cell than the rest. Each energy is taken against its own cell's clean slab."], "doubts": ["Some of these results are doubtful; see the notes after them."], "notes_on_the_results": {"doubts": ["Ir(CH2CHCH2)2* is 0.10 eV higher in rev-vdW-DF2 in the lowest pose found with no bond past the usual limit."]}, "run_times": ["a search for a fragment's poses with the learned potential PET-MAD (137 atoms): 1,326 s on 16 vCPUs (AMD EPYC).", "a search for a step's saddles with the learned potential PET-MAD (138 atoms): 4,656 s on 16 vCPUs (Intel Xeon).", "rev-vdW-DF2 search for a saddle and its ends in our DFT code, with the learned potential PET-MAD choosing the steps (138 atoms): 10,872 s on 16 vCPUs (AMD EPYC).", "rev-vdW-DF2 relaxation of a slab in our DFT code (112 atoms): 81 s on 16 vCPUs (AMD EPYC).", "rev-vdW-DF2 single point on a slab in our DFT code, with a search for lower electronic states, 3 runs (112 to 138 atoms): 55 to 534 s each on 16 vCPUs (AMD EPYC).", "r²SCAN+rVV10 single point on a slab in our DFT code, with a search for lower electronic states, 2 runs (112 to 138 atoms): 202 to 360 s each on 16 vCPUs (AMD EPYC, Intel Xeon).", "optB88-vdW single point on a slab in our DFT code, with a search for lower electronic states, 2 runs (112 to 138 atoms): 88 to 123 s each on 16 vCPUs (AMD EPYC, Intel Xeon).", "RPBE single point on a slab in our DFT code, with a search for lower electronic states, 2 runs (112 to 138 atoms): 48 to 67 s each on 16 vCPUs (AMD EPYC, Intel Xeon).", "searches for saddles and their ends with a learned potential, and not DFT (138 atoms): 29 s on one shared H100.", "rev-vdW-DF2 relaxation of a held top in our DFT code, with the learned potential PET-MAD choosing the steps (138 atoms): 135 s on 16 vCPUs (AMD EPYC).", "rev-vdW-DF2 force constants of an adsorbate by finite differences in our DFT code, 5 runs (138 atoms): 848 to 2,159 s each on 16 vCPUs (AMD EPYC, Intel Xeon)."]}